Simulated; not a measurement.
{"defect": "N in place of O", "place": "5.5 Å into the amorphous SiO₂ from interface 2, the N face, (000-1), of Al₀.₂₅Ga₀.₇₅N under SiO₂", "stack": "SiO₂ on the polar faces of Al₀.₂₅Ga₀.₇₅N", "series": ["N on the O site of amorphous SiO₂ in a stack of SiO₂ on the polar faces of Al₀.₂₅Ga₀.₇₅N, by its depth at interface 2, the N face, (000-1), of Al₀.₂₅Ga₀.₇₅N under SiO₂"], "model": "The clean cell has 266 atoms and is 11.5 × 11.5 Å in the plane. It repeats 12 Å of Al₀.₂₅Ga₀.₇₅N and 13 Å of amorphous SiO₂, with no vacuum. In the plane the Al₀.₂₅Ga₀.₇₅N has r²SCAN's lattice constant of GaN (a = 3.184 Å). About a quarter of each plane's cations are Al, at random, but its band edges are an ordered alloy's. The film is one small, fully bonded network of about 2.3 g/cm³, which stands in for the glass. Interface 1 has nine Ga–O and three Al–O bonds to the film. Interface 2 has seven N–Si and four N–Ga bonds to the film, with four Ga atoms in the film beside it. Both faces' bonding was chosen by counting electrons, to fill every bond and to offset the crystal's polarisation. The cell has one threefold Al atom and three threefold O atoms. The cell began with the bonds of a model of SiO₂ on the polar faces of GaN. That is one of 48 networks that were annealed by switching bonds under a model of springs, with six H atoms on chosen sorts of site. The learned potential PET-MAD relaxed the lowest, and r²SCAN chose among eight for a low energy, a clean gap, a small field in the channel and a usual density. The cell was aged until 47 anneals and pushes with PET-MAD proposed nothing that r²SCAN put 0.01 eV lower. r²SCAN then relaxed its atoms and its period. A real interface has many local structures, and this is only one.", "method": "Plane-wave PAW DFT in our DFT code, with waves that fade out about a cutoff of 510 eV and end at 561, the one k-point (¼, ¼, ¼) and 0.01 eV of Gaussian smearing. The meta-GGA r²SCAN and the screened hybrid HSE06 each relaxed all the atoms, at a fixed lattice. The learned potential PET-MAD, which knows no charge, relaxed 92 starts near this site and proposed 17 forms. Rough neutral single points, and then the relaxed states' orbitals, suggested which charges could be stable with the Fermi level between about -0.8 and 5.5 eV on HSE06's scale below. No charge past ±4 was tried, nor past ±2 in a cell that differs from the clean one only by an O atom or an added H. This case is an exception, as its search went on to +5. r²SCAN relaxed the likeliest forms, and some that were built by rule, with the charge +4, +3, +2, +1, 0 or −1. In each charge that it held, it also relaxed any new form among the lowest two that another learned potential found from those forms and 32 or more distortions. That search had two rounds, whose starts and forms are counted together, repeats included. The second had more and other distortions, and handed up to twice as many forms to r²SCAN. In the end, in the model of the images, one Gaussian and its dipole were replaced, unless that gave a lower energy, by three Gaussian charges of either sign, at the defect's centre and 4 Å above and below it, which add up to its own and are fitted to the far atoms' potential. The forms were then ranked again. HSE06 relaxed the lowest of them and further starts, with the charge +5, +3, +2, +1, 0 or −1. Each charge's lowest state was then solved again, in every functional, with a free spin and a search for lower electronic states. A charge counts only if it stays at the defect. Its periodic images are removed by this study's own solution of Komsa and Pasquarello's model, with a Gaussian charge and a fitted dipole between layers of calculated permittivity, lined up at the far atoms. As a check, HSE06 relaxed each state again in a cell of twice the area, without that search. A layer's band edges are calculated apart, in the same functional on a k-mesh, and lined up by the potential at its inner atoms. They are the bulk material's, and lack a thin layer's confinement, though a monolayer's are those of the lone sheet. A crystal's have r²SCAN's shift from spin–orbit coupling, which nothing else has, and a glass's lie in the tails of its bands. No energy has vibrations or temperature.", "known_errors": "Against 10 measured levels of dangling bonds at Si and SiC under SiO₂, HSE06 was 0.58 eV off on average (28% of the gap). That failed our check, as it did no better between like cases than predicting no change. On Si its +1/0 levels were on average 0.31 eV too low (28%), and its 0/−1 levels 0.13 eV too high (12%). On SiC those of a C adatom over a second-layer C, which may not be the measured centre, were 2.01 eV too high (62%). On the hollow site, which was tried afterwards, its +1/0 level was 0.43 eV too low (13%), and its 0/−1 level 0.92 eV too high (28%). Against 46 measured levels of main-group defects in bulk crystals, placed in the middle of such stacks' channels, HSE06 gave a value for 43, and was 0.13 eV off on average (7% of the gap). That missed our marks, but beat predicting no change between like cases. Against 24 measured levels of transition metals placed likewise, HSE06 was 0.18 eV off on average (13% of the gap). That passed our check. Against 9 measured levels in insulators, which are less surely assigned, HSE06 gave a value for 7, and was 0.54 eV off on average (8% of the insulator's calculated gap), mostly too low. That missed our marks, but beat predicting no change between like cases. Against 36 measured valence offsets at insulators, HSE06 was 0.73 eV off on average (36% of their size), mostly too low. That missed our marks, but beat predicting no change between like cases. HSE06's isotropic hyperfine couplings were a median of 22% from 9 measured ones. That missed our marks, but beat predicting no change between like cases. This stack's HSE06 barrier for holes from Al₀.₂₅Ga₀.₇₅N into amorphous SiO₂, at its (0001) face, is 2.27 eV (70%) under one laboratory's measurement. A 4×4 k-mesh moved r²SCAN's formation energies of seven defects by up to 0.03 eV (about 1%) in a stack on Si that is 12 Å wide, and a Si vacancy's by 0.18 eV (about 5%) in one of 11 Å. The search for forms had one round unless the method says two, and it can miss a lower one, above all in a glass. After one round, a harder search put some charge over 0.1 eV lower in r²SCAN in 18 of 70 random defects, by 0.55 eV on average (19% of those formation energies) and up to 1.3. After two, a third round did so in 8 of 50 others, by 0.47 eV on average (23% of those formation energies) and up to 1.0. A state with fewer than two unpaired electrons had our DFT code's light search for lower electronic states, and its standard one lowered none of 180 such states. In 139 defects, VASP's r²SCAN levels on the same structures differed by 0.02 eV on average (0.8% of the first layer's HSE06 gap).", "notes": ["The defect may have further levels in its own layer's wider gap, since a charge whose orbital lies in the bands of Al₀.₂₅Ga₀.₇₅N can't be kept on it here.", "In charge −1 it lies 5.7 Å into the amorphous SiO₂ from interface 1, the metal face, (0001), of Al₀.₂₅Ga₀.₇₅N under SiO₂.", "At a level outside the gap of Al₀.₂₅Ga₀.₇₅N, one of the two charges would in time give its carrier to those bands. It stays at the defect here, since this thin cell's gap is wider or its own atoms hold it."], "conventions": "Edges, levels and orbitals count from each functional's own valence edge of Al₀.₂₅Ga₀.₇₅N, where that layer comes nearest to the defect. A formation energy has the Fermi level there, and exchanges atoms with N₂ molecules and O₂ molecules. Atoms keep their numbers in the clean stack. The near atoms' places count from the defect's centre, with z across the layers. Each is at its periodic image nearest that, so a bond may cross the cell's edge. An IAO charge is an atom's charge in our DFT code's intrinsic atomic orbitals. A distortion includes any shift of whole layers against each other, which so small a cell can exaggerate.", "the_site_in_the_clean_stack_in_HSE06": {"atoms": [{"atom": "O231", "bonds_angstrom": ["Si 1.590", "Si 1.596"], "bond_angles_degrees": [159.0], "iao_charge": -0.92}]}, "band_edges_eV": {"HSE06": {"Al₀.₂₅Ga₀.₇₅N": {"valence": 0.0, "conduction": 3.72}, "amorphous SiO₂": {"valence": -0.83, "conduction": 6.64}}, "HISS": {"Al₀.₂₅Ga₀.₇₅N": {"valence": 0.0, "conduction": 4.6}, "amorphous SiO₂": {"valence": -1.07, "conduction": 7.47}}, "TASK": {"Al₀.₂₅Ga₀.₇₅N": {"valence": 0.0, "conduction": 3.68}, "amorphous SiO₂": {"valence": -0.68, "conduction": 7.82}}, "r²SCAN": {"Al₀.₂₅Ga₀.₇₅N": {"valence": 0.0, "conduction": 2.9}, "amorphous SiO₂": {"valence": -0.57, "conduction": 5.79}}, "G₀W₀ from HSE06, in the bulk crystal, on HSE06's scale, with no like correction to the defect's levels": {"known_error": "G₀W₀'s edges aren't shown to be better than the hybrids'. It has no vertex terms or vibrations, its gap of Si is 1.41 eV, or 26% over the 1.12 measured at room temperature, and a start from r²SCAN made seven crystals' gaps 6 to 15% narrower.", "Al₀.₂₅Ga₀.₇₅N": {"valence": -0.83, "conduction": 3.65}}}, "lowest held charges as the Fermi level rises through the gap of Al₀.₂₅Ga₀.₇₅N": {"HSE06": ["+2", "+1", "0", "−1"], "HISS": ["+2", "+1", "0", "−1"], "TASK": ["+2", "+1", "0", "−1"], "r²SCAN": ["+2", "+1", "0", "−1"]}, "charge_transition_levels": [{"charges": "+3/+2", "eV": {"HSE06": -0.48, "HISS": -0.18, "TASK": -1.2}, "against Al₀.₂₅Ga₀.₇₅N": {"under the valence edge": ["HSE06", "HISS", "TASK"]}, "in_HSE06": {"both_charges_can_be_the_lowest": true, "mass_weighted_distortion_angstrom_root_u": 6.5, "note": "The two charges differ in their bonds, so the distortion and any relaxation energy include that rebonding, which may have a barrier.", "from the edges of Al₀.₂₅Ga₀.₇₅N, eV": {"over_valence": -0.48, "under_conduction": 4.2}, "from the edges of amorphous SiO₂, eV": {"over_valence": 0.36, "under_conduction": 7.12}, "at the fixed atoms of charge +3": {"vertical_level_eV": 1.67, "relaxation_energy_eV": 2.14}, "eV in a cell of twice the area": -0.41}}, {"charges": "+2/+1", "eV": {"HSE06": 1.0, "HISS": 1.35, "TASK": 0.53, "r²SCAN": 0.41}, "against Al₀.₂₅Ga₀.₇₅N": {"in the gap": ["HSE06", "HISS", "TASK", "r²SCAN"]}, "in_HSE06": {"both_charges_can_be_the_lowest": true, "mass_weighted_distortion_angstrom_root_u": 5.4, "from the edges of Al₀.₂₅Ga₀.₇₅N, eV": {"over_valence": 1.0, "under_conduction": 2.72}, "from the edges of amorphous SiO₂, eV": {"over_valence": 1.83, "under_conduction": 5.64}, "at the fixed atoms of charge +2": {"vertical_level_eV": 2.74, "relaxation_energy_eV": 1.74}, "at the fixed atoms of charge +1": {"vertical_level_eV": -0.61, "relaxation_energy_eV": 1.6}, "eV in a cell of twice the area": 1.02}}, {"charges": "+1/0", "eV": {"HSE06": 2.3, "HISS": 2.62, "TASK": 1.46, "r²SCAN": 1.48}, "against Al₀.₂₅Ga₀.₇₅N": {"in the gap": ["HSE06", "HISS", "TASK", "r²SCAN"]}, "in_HSE06": {"both_charges_can_be_the_lowest": true, "mass_weighted_distortion_angstrom_root_u": 13.7, "note": "The two charges differ in their bonds, so the distortion and any relaxation energy include that rebonding, which may have a barrier.", "from the edges of Al₀.₂₅Ga₀.₇₅N, eV": {"over_valence": 2.3, "under_conduction": 1.42}, "from the edges of amorphous SiO₂, eV": {"over_valence": 3.14, "under_conduction": 4.34}, "eV in a cell of twice the area": 2.33}}, {"charges": "0/−1", "eV": {"HSE06": 2.76, "HISS": 3.42, "TASK": 2.41, "r²SCAN": 2.18}, "against Al₀.₂₅Ga₀.₇₅N": {"in the gap": ["HSE06", "HISS", "TASK", "r²SCAN"]}, "in_HSE06": {"both_charges_can_be_the_lowest": true, "mass_weighted_distortion_angstrom_root_u": 12.4, "note": "The two charges differ in their bonds, so the distortion and any relaxation energy include that rebonding, which may have a barrier.", "from the edges of Al₀.₂₅Ga₀.₇₅N, eV": {"over_valence": 2.76, "under_conduction": 0.96}, "from the edges of amorphous SiO₂, eV": {"over_valence": 3.59, "under_conduction": 3.88}, "at the fixed atoms of charge 0": {"vertical_level_eV": 4.38, "relaxation_energy_eV": 1.62}, "at the fixed atoms of charge −1": {"vertical_level_eV": 0.52, "relaxation_energy_eV": 2.24}, "eV in a cell of twice the area": 2.85}}], "U = E(q+1) + E(q−1) − 2E(q), in eV, by q": {"+2": {"HSE06": 1.47, "HISS": 1.54, "TASK": 1.73}, "+1": {"HSE06": 1.31, "HISS": 1.27, "TASK": 0.93, "r²SCAN": 1.07}, "0": {"HSE06": 0.46, "HISS": 0.8, "TASK": 0.95, "r²SCAN": 0.7}}, "charge_states": [{"charge": "+3", "formation_energy_eV": {"HSE06": 2.61, "HISS": 1.74}, "in_HSE06": {"net_spin_moment_mu_B": 0, "atoms": [{"atom": "N267", "bonds_angstrom": {"O264": 1.191, "Si190": 1.881, "Si194": 1.908}, "bond_angles_degrees": [107.0, 119.3, 133.6], "iao_charge": -0.11}, {"atom": "Ga137", "bonds_angstrom": {"N124": 1.871, "N132": 1.899, "N121": 1.926}, "bond_angles_degrees": [110.7, 113.2, 121.8], "iao_charge": 0.99, "iao_charge_in_the_clean_stack": 0.98}, {"atom": "O151", "bonds_angstrom": {"Si191": 1.609, "Ga140": 1.901}, "bond_angles_degrees": [130.2], "iao_charge": -0.86, "iao_charge_in_the_clean_stack": -0.82}, {"atom": "Ga142", "bonds_angstrom": {"N135": 1.881, "N121": 1.892, "N126": 1.897}, "bond_angles_degrees": [115.5, 116.3, 118.6], "iao_charge": 1.01, "iao_charge_in_the_clean_stack": 0.99}, {"atom": "O154", "bonds_angstrom": {"Si178": 1.626, "Al144": 1.788}, "bond_angles_degrees": [142.4], "iao_charge": -0.93, "iao_charge_in_the_clean_stack": -0.86}, {"atom": "Ga157", "bonds_angstrom": {"O160": 1.774, "O159": 1.813, "N12": 1.9, "O213": 2.209}, "bond_angles_degrees": [89.8, 99.0, 110.2, 113.2, 119.0, 125.8], "iao_charge": 1.12, "iao_charge_in_the_clean_stack": 1.11}, {"atom": "O158", "bonds_angstrom": {"Si190": 1.604, "Si186": 1.651}, "bond_angles_degrees": [123.7], "iao_charge": -0.89, "iao_charge_in_the_clean_stack": -0.87}, {"atom": "Si181", "bonds_angstrom": {"O245": 1.584, "O263": 1.588, "O265": 1.637, "O261": 1.722}, "bond_angles_degrees": [86.8, 110.3, 110.9, 112.6, 116.5, 117.7], "iao_charge": 1.82, "iao_charge_in_the_clean_stack": 1.85}], "new_bonds_angstrom": {"Ga157–O213": 2.21, "O158–Si190": 1.6, "Si181–O261": 1.72, "Si190–N267": 1.88, "Si194–N267": 1.91, "O264–N267": 1.19}, "broken_bonds_angstrom": {"Ga137–O151": 2.57, "Ga142–O154": 2.97, "Ga157–O158": 2.78, "Si181–O264": 2.69, "Si190–O264": 2.5}, "largest_move_of_a_host_atom_angstrom": {"within 5 Å": 1.17, "beyond": 0.71}, "localised_orbitals": [{"eV": 0.37, "spin": "both", "filling": 0.0, "share_on_the_near_atoms": 0.99, "largest_shares": {"N267": 0.46, "O264": 0.43}}], "included_correction_for_periodic_images_eV": 2.2, "near_atoms_angstrom": {"N267": [-0.19, -0.35, -0.68], "Si190": [-1.52, -0.28, 0.64], "Si194": [1.7, -0.07, -0.66], "O264": [-0.73, -0.59, -1.71], "O158": [-0.91, 0.14, 2.06], "O217": [2.05, -0.86, 0.7], "O230": [1.79, 1.5, -0.6], "O234": [-2.42, 0.91, 0.06], "O236": [-2.04, -1.79, 0.63], "O211": [2.33, -0.78, -1.94], "Si186": [-1.67, 1.13, 3.13], "Si195": [2.18, 2.88, -1.4], "Si187": [3.43, -1.75, 0.72], "Si202": [-3.52, 1.86, 0.89], "O265": [0.79, -1.1, -3.95], "O244": [-2.9, 1.85, 2.4], "O245": [-1.03, 0.97, -3.98], "O159": [1.08, -0.66, 4.14], "Si181": [-0.67, -0.52, -4.4], "Ga157": [-0.61, -1.22, 4.46], "O263": [-1.83, -1.55, -4.05], "O213": [-2.45, -0.05, 4.09], "O160": [-0.49, -2.86, 3.82], "Si191": [-1.62, 2.28, -4.77], "Si178": [-3.19, -2.31, -4.54], "O261": [-0.08, -0.55, -6.02], "N12": [-0.97, -1.17, 6.33], "O151": [-1.67, 1.94, -6.34], "O154": [-3.26, -1.94, -6.12], "Al144": [-2.48, -2.29, -7.69], "Ga140": [-1.08, 2.96, -7.84], "N132": [-1.95, -0.59, -8.4], "Ga137": [-3.18, 0.82, -8.09], "N124": [-2.83, 2.58, -8.61], "N135": [4.28, -2.05, -8.44], "N121": [-4.98, 0.25, -8.5], "N126": [-4.12, -2.89, -8.48], "Ga142": [-5.42, -1.55, -8.13]}}, "change of HSE06's formation energy in a cell of twice the area, eV": -0.13}, {"charge": "+2", "formation_energy_eV": {"HSE06": 2.14, "HISS": 1.56, "r²SCAN": 3.47}, "in_HSE06": {"net_spin_moment_mu_B": 1, "atoms": [{"atom": "N267", "bonds_angstrom": {"O264": 1.303, "Si190": 1.811, "Si194": 1.827}, "bond_angles_degrees": [102.3, 125.1, 132.6], "iao_charge": -0.34}, {"atom": "O264", "bonds_angstrom": {"N267": 1.303, "Si181": 1.745}, "bond_angles_degrees": [140.6], "iao_charge": -0.36, "iao_charge_in_the_clean_stack": -0.92}, {"atom": "Ga142", "bonds_angstrom": {"N135": 1.885, "N121": 1.894, "N126": 1.902}, "bond_angles_degrees": [115.0, 117.5, 118.1], "iao_charge": 1.0, "iao_charge_in_the_clean_stack": 0.99}, {"atom": "O154", "bonds_angstrom": {"Si178": 1.623, "Al144": 1.789}, "bond_angles_degrees": [144.4], "iao_charge": -0.92, "iao_charge_in_the_clean_stack": -0.86}, {"atom": "Ga157", "bonds_angstrom": {"O160": 1.775, "O159": 1.816, "N12": 1.903, "O213": 2.16}, "bond_angles_degrees": [91.4, 98.9, 109.4, 112.4, 118.4, 126.3], "iao_charge": 1.12, "iao_charge_in_the_clean_stack": 1.11}, {"atom": "O158", "bonds_angstrom": {"Si190": 1.62, "Si186": 1.642}, "bond_angles_degrees": [125.4], "iao_charge": -0.89, "iao_charge_in_the_clean_stack": -0.87}, {"atom": "Si190", "bonds_angstrom": {"O236": 1.604, "O234": 1.613, "O158": 1.62, "N267": 1.811}, "bond_angles_degrees": [103.6, 104.9, 107.6, 110.2, 111.6, 118.8], "iao_charge": 1.78, "iao_charge_in_the_clean_stack": 1.85}], "new_bonds_angstrom": {"Ga157–O213": 2.16, "O158–Si190": 1.62, "Si190–N267": 1.81, "Si194–N267": 1.83, "O264–N267": 1.3}, "broken_bonds_angstrom": {"Ga142–O154": 3.03, "Ga157–O158": 2.84, "Si190–O264": 2.45}, "largest_move_of_a_host_atom_angstrom": {"within 5 Å": 1.06, "beyond": 0.77}, "hirshfeld_spins": {"N267": 0.52, "O264": 0.34}, "hyperfine_couplings_MHz": [{"atom": "O264", "isotope": "O-17", "isotropic": -43.4, "principal_values": [-170.4, 18.7, 21.7]}, {"atom": "N267", "isotope": "N-14", "isotropic": 28.9, "principal_values": [-4.4, -3.4, 94.4]}, {"atom": "Si190", "isotope": "Si-29", "isotropic": 26.2, "principal_values": [25.1, 26.1, 27.5]}, {"atom": "Si194", "isotope": "Si-29", "isotropic": 24.0, "principal_values": [23.3, 24.1, 24.8]}], "localised_orbitals": [{"eV": 1.65, "spin": "down", "filling": 0.0, "share_on_the_near_atoms": 0.99, "largest_shares": {"N267": 0.52, "O264": 0.32}}], "included_correction_for_periodic_images_eV": 0.86, "near_atoms_angstrom": {"N267": [-0.21, -0.38, -0.75], "Si190": [-1.5, -0.3, 0.52], "Si194": [1.6, -0.13, -0.69], "O264": [-0.89, -0.67, -1.82], "O158": [-0.9, 0.14, 1.96], "O217": [1.98, -0.9, 0.67], "O230": [1.8, 1.43, -0.61], "O234": [-2.47, 0.89, 0.01], "O236": [-2.08, -1.79, 0.6], "O211": [2.29, -0.84, -1.95], "Si186": [-1.65, 1.11, 3.05], "Si181": [-0.76, -0.62, -3.56], "Si195": [2.15, 2.82, -1.39], "Si187": [3.37, -1.78, 0.69], "Si202": [-3.55, 1.81, 0.86], "O265": [0.73, -1.08, -3.91], "O244": [-2.91, 1.81, 2.37], "O159": [1.08, -0.65, 4.14], "Ga157": [-0.62, -1.2, 4.45], "O213": [-2.42, -0.08, 4.05], "O160": [-0.5, -2.85, 3.82], "Si178": [-3.2, -2.37, -4.5], "N12": [-0.96, -1.16, 6.32], "O154": [-3.17, -1.92, -6.06], "Al144": [-2.44, -2.24, -7.66], "N135": [4.31, -2.02, -8.42], "N121": [-4.92, 0.3, -8.45], "N126": [-4.09, -2.85, -8.44], "Ga142": [-5.39, -1.5, -8.1]}}, "change of HSE06's formation energy in a cell of twice the area, eV": -0.06, "higher_forms_without_the_electronic_search": {"r²SCAN": [{"eV_higher": 0.68, "net_spin_moment_mu_B": 1, "new_bonds_angstrom": {"Ga157–O213": 2.15, "O158–Si190": 1.63, "Si181–N267": 1.85, "Si194–N267": 1.83, "O264–N267": 1.31}, "broken_bonds_angstrom": {"Ga142–O154": 3.3, "Ga157–O158": 2.94, "Si181–O264": 2.66}}, {"eV_higher": 0.95, "net_spin_moment_mu_B": 1, "new_bonds_angstrom": {"O158–Si190": 1.66, "Si190–N267": 1.92, "Si194–O264": 1.6, "Si194–N267": 1.81, "O217–N267": 1.34}, "broken_bonds_angstrom": {"Ga142–O154": 3.21, "Si190–O264": 2.89, "Si194–O217": 2.73}}, {"eV_higher": 1.12, "net_spin_moment_mu_B": 1, "new_bonds_angstrom": {"Ga157–O213": 2.1, "O158–N267": 1.34, "Si190–N267": 1.78, "Si194–N267": 1.88}, "broken_bonds_angstrom": {"Ga142–O154": 2.87, "Ga157–O158": 3.09}}, {"eV_higher": 1.19, "net_spin_moment_mu_B": 1, "new_bonds_angstrom": {"Ga157–O213": 2.11, "O158–Si190": 1.64, "Si181–N267": 1.91, "Si190–N267": 1.86, "Si194–O264": 1.69, "O264–N267": 1.34}, "broken_bonds_angstrom": {"Ga142–O154": 3.25, "Ga157–O158": 3.16, "Si181–O264": 2.67, "Si190–O264": 2.52}}]}}, {"charge": "+1", "formation_energy_eV": {"HSE06": 3.14, "HISS": 2.91, "r²SCAN": 3.88}, "in_HSE06": {"net_spin_moment_mu_B": 0, "atoms": [{"atom": "N267", "bonds_angstrom": {"O264": 1.427, "Si194": 1.717, "Si190": 1.717}, "bond_angles_degrees": [107.1, 108.0, 133.2], "iao_charge": -0.69}, {"atom": "Ga142", "bonds_angstrom": {"N135": 1.886, "N121": 1.894, "N126": 1.905}, "bond_angles_degrees": [115.2, 117.6, 118.4], "iao_charge": 0.99, "iao_charge_in_the_clean_stack": 0.99}, {"atom": "O154", "bonds_angstrom": {"Si178": 1.638, "Al144": 1.78}, "bond_angles_degrees": [148.4], "iao_charge": -0.92, "iao_charge_in_the_clean_stack": -0.86}, {"atom": "Ga157", "bonds_angstrom": {"O160": 1.775, "O159": 1.818, "N12": 1.925, "O213": 2.158}, "bond_angles_degrees": [89.6, 99.1, 107.3, 110.9, 120.0, 128.5], "iao_charge": 1.13, "iao_charge_in_the_clean_stack": 1.11}, {"atom": "O158", "bonds_angstrom": {"Si186": 1.63, "Si190": 1.659}, "bond_angles_degrees": [127.3], "iao_charge": -0.89, "iao_charge_in_the_clean_stack": -0.87}, {"atom": "Si190", "bonds_angstrom": {"O236": 1.621, "O234": 1.629, "O158": 1.659, "N267": 1.717}, "bond_angles_degrees": [104.4, 105.8, 108.5, 108.6, 114.8, 114.9], "iao_charge": 1.77, "iao_charge_in_the_clean_stack": 1.85}, {"atom": "O264", "bonds_angstrom": {"N267": 1.427, "Si181": 1.64}, "bond_angles_degrees": [127.9], "iao_charge": -0.57, "iao_charge_in_the_clean_stack": -0.92}], "new_bonds_angstrom": {"Ga157–O213": 2.16, "O158–Si190": 1.66, "Si190–N267": 1.72, "Si194–N267": 1.72, "O264–N267": 1.43}, "broken_bonds_angstrom": {"Ga142–O154": 3.23, "Ga157–O158": 2.7, "Si190–O264": 2.54}, "largest_move_of_a_host_atom_angstrom": {"within 5 Å": 1.42, "beyond": 0.84}, "localised_orbitals": [{"eV": 0.32, "spin": "both", "filling": 1.0, "share_on_the_near_atoms": 0.98, "largest_shares": {"N267": 0.55, "O264": 0.25}}], "included_correction_for_periodic_images_eV": 0.15, "near_atoms_angstrom": {"N267": [-0.16, -0.49, -0.7], "Si190": [-1.42, -0.41, 0.47], "Si194": [1.53, -0.21, -0.63], "O264": [-0.66, 0.12, -1.89], "O158": [-0.92, 0.01, 2.0], "O217": [2.01, -0.96, 0.73], "O230": [1.89, 1.35, -0.59], "O234": [-2.45, 0.77, 0.04], "O236": [-2.08, -1.88, 0.62], "O211": [2.3, -0.89, -1.89], "Si181": [-0.79, -0.55, -3.39], "Si186": [-1.64, 1.06, 3.02], "Si195": [2.16, 2.73, -1.37], "Si187": [3.37, -1.82, 0.71], "Si202": [-3.52, 1.72, 0.84], "O265": [0.67, -1.04, -3.9], "O244": [-2.9, 1.78, 2.36], "O159": [1.1, -0.66, 4.15], "Ga157": [-0.62, -1.2, 4.4], "O213": [-2.44, -0.08, 4.07], "O160": [-0.48, -2.87, 3.81], "Si178": [-3.1, -2.34, -4.39], "N12": [-0.96, -1.16, 6.29], "O154": [-2.99, -1.87, -5.95], "Al144": [-2.4, -2.19, -7.6], "N135": [4.31, -1.99, -8.41], "N126": [-4.07, -2.81, -8.39], "N121": [-4.9, 0.34, -8.45], "Ga142": [-5.38, -1.46, -8.09]}}, "change of HSE06's formation energy in a cell of twice the area, eV": -0.03, "higher_forms_without_the_electronic_search": {"r²SCAN": [{"eV_higher": 0.44, "net_spin_moment_mu_B": 0, "new_bonds_angstrom": {"Ga157–O213": 2.14, "O158–Si190": 1.65, "Si181–N267": 1.73, "Si194–N267": 1.72, "O264–N267": 1.43}, "broken_bonds_angstrom": {"Ga142–O154": 3.3, "Ga157–O158": 2.94, "Si181–O264": 2.63}}, {"eV_higher": 0.68, "net_spin_moment_mu_B": 0, "new_bonds_angstrom": {"O158–Si190": 1.7, "Si190–N267": 1.77, "Si194–O264": 1.62, "Si194–N267": 1.73, "O217–N267": 1.48}, "broken_bonds_angstrom": {"Ga142–O154": 3.19, "Si190–O264": 2.87, "Si194–O217": 2.61}}, {"eV_higher": 1.08, "net_spin_moment_mu_B": 0, "new_bonds_angstrom": {"Ga157–O213": 2.11, "O158–N267": 1.47, "Si190–N267": 1.7, "Si194–N267": 1.76}, "broken_bonds_angstrom": {"Ga142–O154": 2.79, "Ga157–O158": 2.64}}, {"eV_higher": 1.23, "net_spin_moment_mu_B": 2, "new_bonds_angstrom": {"Si190–N267": 1.75, "Si194–N267": 1.76}, "broken_bonds_angstrom": {"Ga142–O154": 2.75}}]}}, {"charge": "0", "formation_energy_eV": {"HSE06": 5.44, "HISS": 5.54, "r²SCAN": 5.36}, "in_HSE06": {"net_spin_moment_mu_B": 1, "atoms": [{"atom": "N267", "bonds_angstrom": {"Si194": 1.685, "Si190": 1.693}, "bond_angles_degrees": [143.4], "iao_charge": -0.79}], "new_bonds_angstrom": {"Si190–N267": 1.69, "Si194–N267": 1.68}, "largest_move_of_a_host_atom_angstrom": {"within 5 Å": 0.13, "beyond": 0.07}, "hirshfeld_spins": {"N267": 0.76}, "hyperfine_couplings_MHz": [{"atom": "N267", "isotope": "N-14", "isotropic": 24.2, "principal_values": [-16.4, -15.5, 104.6]}, {"atom": "Si194", "isotope": "Si-29", "isotropic": 42.0, "principal_values": [40.2, 42.1, 43.8]}, {"atom": "Si190", "isotope": "Si-29", "isotropic": 39.6, "principal_values": [36.6, 40.5, 41.5]}, {"atom": "O217", "isotope": "O-17", "isotropic": -21.7, "principal_values": [-31.5, -16.9, -16.7]}], "localised_orbitals": [{"eV": 0.02, "spin": "up", "filling": 1.0, "share_on_the_near_atoms": 0.88, "largest_shares": {"N267": 0.55}}, {"eV": 0.44, "spin": "down", "filling": 1.0, "share_on_the_near_atoms": 0.96, "largest_shares": {"N267": 0.67}}, {"eV": 3.46, "spin": "down", "filling": 0.0, "share_on_the_near_atoms": 0.98, "largest_shares": {"N267": 0.74}}], "included_correction_for_periodic_images_eV": 0.0, "near_atoms_angstrom": {"N267": [0.0, 0.0, 0.0], "Si194": [1.63, -0.05, -0.41], "Si190": [-1.53, -0.55, -0.46], "O217": [2.23, -0.83, 0.89], "O234": [-2.5, 0.76, -0.36], "O230": [2.12, 1.47, -0.56], "O264": [-1.44, -0.97, -2.02], "O236": [-2.0, -1.86, 0.39], "O211": [2.16, -0.86, -1.74], "O158": [-1.12, -0.4, 2.72], "O244": [-2.52, 1.75, 2.05], "Si186": [-1.64, 1.03, 3.18], "Si181": [-1.02, -0.65, -3.53], "Si202": [-3.33, 1.73, 0.66], "Si195": [2.25, 2.85, -1.35], "Si187": [3.52, -1.78, 0.79], "O265": [0.52, -1.11, -3.86]}}, "change of HSE06's formation energy in a cell of twice the area, eV": 0.0, "higher_forms_without_the_electronic_search": {"r²SCAN": [{"eV_higher": 0.04, "net_spin_moment_mu_B": 1, "new_bonds_angstrom": {"Si190–N267": 1.67, "Si194–N267": 1.67}}]}}, {"charge": "−1", "formation_energy_eV": {"HSE06": 8.2, "HISS": 8.96, "r²SCAN": 7.54}, "in_HSE06": {"net_spin_moment_mu_B": 0, "atoms": [{"atom": "N267", "bonds_angstrom": {"Si194": 1.686, "Si190": 1.719, "Si181": 1.863}, "bond_angles_degrees": [90.2, 129.3, 139.2], "iao_charge": -1.15}, {"atom": "Ga142", "bonds_angstrom": {"N121": 1.898, "N135": 1.899, "N126": 1.911}, "bond_angles_degrees": [113.8, 117.1, 117.3], "iao_charge": 0.99, "iao_charge_in_the_clean_stack": 0.99}, {"atom": "O154", "bonds_angstrom": {"Si178": 1.654, "Al144": 1.768}, "bond_angles_degrees": [137.6], "iao_charge": -0.92, "iao_charge_in_the_clean_stack": -0.86}], "new_bonds_angstrom": {"Si181–N267": 1.86, "Si190–N267": 1.72, "Si194–N267": 1.69}, "broken_bonds_angstrom": {"Ga142–O154": 2.96}, "largest_move_of_a_host_atom_angstrom": {"within 5 Å": 0.91, "beyond": 0.61}, "localised_orbitals": [{"eV": 1.43, "spin": "both", "filling": 1.0, "share_on_the_near_atoms": 0.97, "largest_shares": {"N267": 0.45, "O264": 0.32}}], "included_correction_for_periodic_images_eV": 0.2, "near_atoms_angstrom": {"N267": [-0.17, -0.59, -1.4], "Si194": [1.44, -0.3, -0.98], "Si190": [-1.73, -0.55, -0.68], "O217": [1.92, -1.02, 0.43], "O230": [1.79, 1.27, -0.75], "O234": [-2.19, 0.89, -0.04], "O236": [-2.12, -1.75, 0.39], "O158": [-1.07, -0.29, 2.68], "O264": [-2.41, -0.72, -2.12], "Si181": [-0.94, -0.72, -3.09], "O211": [2.5, -0.88, -2.09], "Si195": [2.13, 2.68, -1.43], "Si186": [-1.69, 1.07, 3.23], "Si187": [3.34, -1.78, 0.55], "Si202": [-3.34, 1.69, 0.76], "O244": [-2.74, 1.79, 2.27], "O265": [0.62, -1.02, -3.82], "Si178": [-3.06, -2.43, -4.53], "O154": [-3.19, -1.89, -6.09], "Al144": [-2.43, -2.22, -7.65], "N135": [4.31, -2.0, -8.39], "N121": [-4.89, 0.31, -8.43], "Ga142": [-5.37, -1.49, -8.04], "N126": [-4.09, -2.85, -8.45]}}, "change of HSE06's formation energy in a cell of twice the area, eV": 0.09, "higher_forms_without_the_electronic_search": {"r²SCAN": [{"eV_higher": 0.23, "net_spin_moment_mu_B": 0, "new_bonds_angstrom": {"Si190–N267": 1.6, "Si194–N267": 1.6}}]}}], "to_add_to_HSE06's_formation_energies_eV": {"with O from amorphous SiO₂ that is in equilibrium with the element Si": -4.29}, "charges_tried_and_not_held": {"HSE06": {"+5": "a hole lay in the stack's own filled states, wholly or in part"}, "r²SCAN": {"+4": "a hole lay in the stack's own filled states, wholly or in part", "+3": "a hole lay in the stack's own filled states, wholly or in part"}}, "agreement_of_the_functionals": {"formation_energies_of_one_sign": "5 of 5"}, "run_times": ["r²SCAN relaxation in our DFT code (266 atoms): 43 s on 16 vCPUs (AMD EPYC).", "search of the defect's forms with the learned potential PET-MAD, 2 runs (266 atoms): 336 to 470 s each on 16 vCPUs (AMD EPYC, Intel Xeon).", "r²SCAN single point with a search for lower states in our DFT code (266 atoms): 146 s on 16 vCPUs (AMD EPYC).", "r²SCAN rough single points on the proposed forms in our DFT code, 5 runs (266 atoms): 36 to 229 s each on 16 vCPUs (AMD EPYC 9755, Intel Xeon 6975P-C, Intel Xeon Platinum 8488C).", "r²SCAN relaxation in our DFT code, 28 runs (266 atoms): 12 to 50 s each on one H100.", "relaxations with a learned potential, and not DFT, 8 runs (266 atoms): 4 to 16 s each on one shared H100.", "r²SCAN single point with a search for lower states in our DFT code, 4 runs (266 atoms): 13 to 23 s each on one H100.", "HSE06 relaxation in our DFT code, 13 runs (266 to 532 atoms): 18 to 84 s each on one H100.", "HSE06 single point with a search for lower states in our DFT code (266 atoms): 35 s on one H200.", "HSE06 single point with a search for lower states in our DFT code, 11 runs (266 atoms): 37 to 190 s each on one H100.", "HISS single point with a search for lower states in our DFT code, 6 runs (266 atoms): 53 to 247 s each on one H100.", "TASK single point with a search for lower states in our DFT code, 5 runs (266 atoms): 13 to 25 s each on one H100.", "TASK single point with a search for lower states in our DFT code (266 atoms): 122 s on 16 vCPUs (AMD EPYC).", "HSE06 relaxation in our DFT code (532 atoms): 41 s on one H200."]}